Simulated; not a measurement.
{"formula": "Ba3Pd4Ge2", "space_group": "C2/m", "property": "electric field gradients and quadrupole couplings", "method": {"name": "r²SCAN", "program": "our DFT code", "known_error": "In our tests on 74 crystals, 83 quadrupole couplings of various elements lay typically 10% from the measured ones, and within 25% four times in five, though small ones can be far off."}, "notes": ["The gradients are for atoms at rest. Vzz is the tensor's principal value of largest size. A coupling is the size of eQVzz/h, for the isotope's tabulated quadrupole moment Q (Stone, IAEA, INDC(NDS)-0833, 2021). A site's number counts its element's sites in the structure's order."], "caution": "Some of these results are doubtful; see the notes after them.", "values": {"sites": {"Ba1": {"Vzz_1e21_V_per_m2": -18.5, "asymmetry": 0.36, "Vzz_axis": "towards a neighbouring Pd", "isotope": "137Ba", "quadrupole_coupling_size_MHz": 105, "highest_NQR_line_MHz": 53.9}, "Ba2": {"Vzz_1e21_V_per_m2": -10.6, "asymmetry": 0.62, "Vzz_axis": "at 56° to its shortest bond (to Pd)", "isotope": "137Ba", "quadrupole_coupling_size_MHz": 60.3, "highest_NQR_line_MHz": 32.0}, "Pd1": {"Vzz_1e21_V_per_m2": 12.8, "asymmetry": 0.61, "isotope": "105Pd", "quadrupole_coupling_size_MHz": 205, "highest_NQR_line_MHz": 57.8}, "Pd2": {"Vzz_1e21_V_per_m2": 10.0, "asymmetry": 0.21, "isotope": "105Pd", "quadrupole_coupling_size_MHz": 160, "highest_NQR_line_MHz": 47.5}, "Ge": {"Vzz_1e21_V_per_m2": 3.06, "asymmetry": 0.24, "isotope": "73Ge", "quadrupole_coupling_size_MHz": 14.5, "highest_NQR_line_MHz": 2.4}}}, "structure": {"cell": {"a": 11.535, "b": 4.494, "c": 8.939, "beta": 103.14}, "sites": [["Ba", "2a", 0, 0, 0], ["Ba", "4i", 0.3793, 0, 0.6117], ["Pd", "4i", 0.091, 0, 0.6471], ["Pd", "4i", 0.2637, 0, 0.9156], ["Ge", "4i", 0.317, 0, 0.2089]], "relaxed_in": "r²SCAN", "starting_structure": "a calculated one from the Alexandria database"}, "ground_state": {"method": "r²SCAN", "program": "our DFT code", "energy_above_hull_meV_per_atom": 95, "magnetic_order": "none"}, "notes_on_the_results": {"notes": ["The gradient at Pd1 and Pd2 is what is left of large parts that cancel. In our repeats of gradients over 0.3 × 10²¹ V/m² that passed our other checks, our DFT code's and VASP's sizes differed by over a quarter at 3 of 36 sites of Pd and 12 of 55 of Pt.", "At Pd1, Pd2 and Ge, a coarser mesh of k-points may change the gradient by up to a quarter, or by 0.04 × 10²¹ V/m² where it is small."]}, "run_times": {"this_property": ["Our DFT code, r²SCAN single point with electric field gradients, 2 runs (9 atoms): 11 s (800 k-points) and 58 s (1,728 k-points) on 16 vCPUs."]}}